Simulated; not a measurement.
{"material": "Al₀.₁₂₅Ga₀.₈₇₅N/Al₀.₅₆₂₅Ga₀.₄₃₇₅N on Al₀.₁₂₅Ga₀.₈₇₅N(0001)", "family": "junctions of wurtzite nitrides and oxides", "design": {"substrate": "Al0.125Ga0.875N", "face": "0001", "first": "Al0.125Ga0.875N", "second": "Al0.5625Ga0.4375N"}, "junction": "Al₀.₁₂₅Ga₀.₈₇₅N/Al₀.₅₆₂₅Ga₀.₄₃₇₅N on Al₀.₁₂₅Ga₀.₈₇₅N(0001)", "substrate": "Al0.125Ga0.875N", "face": "0001", "method": "VASP. Each layer is strained to the substrate's lattice and relaxed in r²SCAN+rVV10. Its band edges are HSE06's, plus the shift that spin–orbit coupling gives the valence edge in r²SCAN. A superlattice of the two, relaxed in r²SCAN, lines them up. An alloy's conduction edge is the centre of its lowest unfolded valley.", "check_against_measurements": {"summary": "Against ten measured wurtzite junctions, all with GaN or ZnO as one side, changes in the barrier for holes were worse than predicting none. That comes from ScAlN on GaN, which missed a second-hand value (Jin et al., 2020, as quoted by Lonergan et al., 2026) by 0.79 eV. Our DFT code gives the same barrier within 0.01, and the cause is unchecked. Scandium was left out of these rules after that was seen. The other nine missed by 0.07 on average, where their measured barriers average only 0.11 and none is over 0.25, so they miss the bar too. Of four barriers for electrons, two came out at about half the measured value, and one at over twice it. Larger barriers are unchecked, and the gaps weren't scored.", "properties": {"barrier for electrons": {"bar": "missed, with only four measured junctions against the six needed, which were 0.18 eV off on barriers that average 0.33", "least_change_taken_as_resolved": "0.35 eV"}, "barrier for holes": {"bar": "missed, with an error in a change of 0.25 eV, or 0.09 without one junction with scandium, where predicting no change has 0.17 and the bar is half of that", "least_change_taken_as_resolved": "0.35 eV"}}, "failed": {"barrier for holes, counting one junction with scandium, which was then left out of the family": "an error in a change of 0.25 eV, against a bar of 0.09 and 0.17 for predicting no change"}}, "limits": "The atoms are at rest and the interfaces abrupt. Each layer is taken as coherent and uniform, whether or not it could be grown so. This method's gaps are mostly too small, by up to about 0.3 eV in cubic III–V compounds, 0.5 in cubic II–VI ones and 0.9 in ZnO, so it can close a narrow gap that is really open. On this polar face the layers' polarisation gives them fields. The barriers are the steps at the interfaces, without those. An alloy's small cell can split its top valence bands without any strain, which lifts its valence edge. The small cell also mixes the valleys, so the conduction edge can lie 0.3 eV above the cell's lowest level, and is then uncertain by about 0.1. The line-up is the mean over two cuts of the alloy's cell, of which the first is shown.", "definition": "A barrier is the step in energy that a carrier meets in passing from the first layer into the second, as the mean of the superlattice's two interfaces. For electrons it is the second layer's conduction edge less the first's, and for holes the first layer's valence edge less the second's.", "barriers_eV": {"HSE06": {"electrons": 0.51, "holes": 0.276}, "HSE06 with spin–orbit coupling": {"electrons": 0.51, "holes": 0.277}}, "alignment_as_calculated": "of type I, with both carriers in the first layer, though its smaller barrier is near enough to zero for the method's error to change the type", "fields_along_0001_in_the_superlattices_layers_MV_per_cm": [-2.3, 2.0], "first_layer": {"material": "Al0.125Ga0.875N", "cell": "one special quasirandom structure of 32 atoms", "unstrained_a_by_Vegards_law_A": 3.172, "mean_strain_in_plane_percent": 0.0, "strain_along_growth_axis_percent": 0.06, "mean_tensile_stress_in_plane_GPa": 0.2, "mean_bond_lengths_A": {"Al–N": 1.896, "Ga–N": 1.946}, "band_gap_eV": {"HSE06": 3.488, "HSE06 with spin–orbit coupling": 3.489}, "HSE06_valleys_above_conduction_edge_eV": {"Γ": [0.0], "U": [2.0, 2.01, 2.0], "K": [2.8], "M": [2.91, 2.92, 2.91]}, "r2SCAN_splitting_of_top_two_valence_bands_by_strain_and_the_cells_low_symmetry_eV": 0.007, "structure_before_relaxing": {"cell_A": [[6.344, 0.0, 0.0], [-3.172, 5.494, 0.0], [0.0, 0.0, 10.31]], "symbols": ["Al", "N", "Ga", "N", "Ga", "N", "Ga", "N", "Ga", "N", "Al", "N", "Ga", "N", "Ga", "N", "Ga", "N", "Ga", "N", "Ga", "N", "Ga", "N", "Ga", "N", "Ga", "N", "Ga", "N", "Ga", "N"], "positions_A": [[-0.0, 1.831, 1.289], [-0.0, 1.831, 3.222], [1.586, 0.916, 3.866], [1.586, 0.916, 0.644], [-0.0, 1.831, 6.444], [-0.0, 1.831, 8.377], [1.586, 0.916, 9.021], [1.586, 0.916, 5.799], [-1.586, 4.578, 1.289], [-1.586, 4.578, 3.222], [-0.0, 3.663, 3.866], [-0.0, 3.663, 0.644], [-1.586, 4.578, 6.444], [-1.586, 4.578, 8.377], [-0.0, 3.663, 9.021], [-0.0, 3.663, 5.799], [3.172, 1.831, 1.289], [3.172, 1.831, 3.222], [4.758, 0.916, 3.866], [4.758, 0.916, 0.644], [3.172, 1.831, 6.444], [3.172, 1.831, 8.377], [4.758, 0.916, 9.021], [4.758, 0.916, 5.799], [1.586, 4.578, 1.289], [1.586, 4.578, 3.222], [3.172, 3.663, 3.866], [3.172, 3.663, 0.644], [1.586, 4.578, 6.444], [1.586, 4.578, 8.377], [3.172, 3.663, 9.021], [3.172, 3.663, 5.799]]}, "structure_after_relaxing": {"cell_A": [[6.344, 0.0, 0.0], [-3.172, 5.494, 0.0], [0.0, 0.0, 10.316]], "symbols": ["Al", "N", "Ga", "N", "Ga", "N", "Ga", "N", "Ga", "N", "Al", "N", "Ga", "N", "Ga", "N", "Ga", "N", "Ga", "N", "Ga", "N", "Ga", "N", "Ga", "N", "Ga", "N", "Ga", "N", "Ga", "N"], "positions_A": [[0.0, 1.834, 1.293], [-0.0, 1.873, 3.192], [1.579, 0.919, 3.854], [1.548, 0.934, 0.675], [0.0, 1.839, 6.434], [-0.0, 1.834, 8.381], [1.582, 0.916, 9.032], [1.584, 0.916, 5.803], [-1.582, 4.578, 1.294], [-1.552, 4.559, 3.248], [-0.0, 3.657, 3.847], [0.0, 3.621, 0.669], [-1.577, 4.575, 6.433], [-1.581, 4.579, 8.387], [-0.0, 3.659, 9.034], [0.0, 3.66, 5.745], [3.172, 1.83, 1.284], [3.172, 1.832, 3.228], [4.765, 0.919, 3.854], [4.796, 0.934, 0.675], [3.172, 1.829, 6.443], [3.172, 1.828, 8.396], [4.762, 0.916, 9.032], [4.76, 0.916, 5.803], [1.582, 4.578, 1.294], [1.552, 4.559, 3.248], [3.172, 3.665, 3.863], [3.172, 3.666, 0.653], [1.577, 4.575, 6.433], [1.581, 4.579, 8.387], [3.172, 3.665, 9.021], [3.172, 3.662, 5.812]]}}, "second_layer": {"material": "Al0.5625Ga0.4375N", "cell": "one special quasirandom structure of 32 atoms", "unstrained_a_by_Vegards_law_A": 3.137, "mean_strain_in_plane_percent": 1.12, "strain_along_growth_axis_percent": -0.4, "mean_tensile_stress_in_plane_GPa": 5.4, "mean_bond_lengths_A": {"Al–N": 1.904, "Ga–N": 1.955}, "band_gap_eV": {"HSE06": 4.275, "HSE06 with spin–orbit coupling": 4.275}, "HSE06_valleys_above_conduction_edge_eV": {"Γ": [0.0], "U": [1.51, 1.52, 1.52], "K": [2.06], "M": [2.17, 2.19, 2.18]}, "r2SCAN_splitting_of_top_two_valence_bands_by_strain_and_the_cells_low_symmetry_eV": 0.116, "structure_before_relaxing": {"cell_A": [[6.344, 0.0, 0.0], [-3.172, 5.494, 0.0], [0.0, 0.0, 10.057]], "symbols": ["Al", "N", "Al", "N", "Ga", "N", "Al", "N", "Ga", "N", "Al", "N", "Al", "N", "Ga", "N", "Al", "N", "Ga", "N", "Al", "N", "Ga", "N", "Ga", "N", "Al", "N", "Al", "N", "Ga", "N"], "positions_A": [[-0.0, 1.831, 1.257], [-0.0, 1.831, 3.143], [1.586, 0.916, 3.771], [1.586, 0.916, 0.629], [-0.0, 1.831, 6.286], [-0.0, 1.831, 8.171], [1.586, 0.916, 8.8], [1.586, 0.916, 5.657], [-1.586, 4.578, 1.257], [-1.586, 4.578, 3.143], [-0.0, 3.663, 3.771], [-0.0, 3.663, 0.629], [-1.586, 4.578, 6.286], [-1.586, 4.578, 8.171], [-0.0, 3.663, 8.8], [-0.0, 3.663, 5.657], [3.172, 1.831, 1.257], [3.172, 1.831, 3.143], [4.758, 0.916, 3.771], [4.758, 0.916, 0.629], [3.172, 1.831, 6.286], [3.172, 1.831, 8.171], [4.758, 0.916, 8.8], [4.758, 0.916, 5.657], [1.586, 4.578, 1.257], [1.586, 4.578, 3.143], [3.172, 3.663, 3.771], [3.172, 3.663, 0.629], [1.586, 4.578, 6.286], [1.586, 4.578, 8.171], [3.172, 3.663, 8.8], [3.172, 3.663, 5.657]]}, "structure_after_relaxing": {"cell_A": [[6.344, 0.0, 0.0], [-3.172, 5.494, 0.0], [0.0, 0.0, 10.083]], "symbols": ["Al", "N", "Al", "N", "Ga", "N", "Al", "N", "Ga", "N", "Al", "N", "Al", "N", "Ga", "N", "Al", "N", "Ga", "N", "Al", "N", "Ga", "N", "Ga", "N", "Al", "N", "Al", "N", "Ga", "N"], "positions_A": [[0.008, 1.828, 1.252], [0.038, 1.85, 3.158], [1.589, 0.92, 3.765], [1.589, 0.952, 0.633], [0.009, 1.83, 6.277], [0.036, 1.81, 8.226], [1.591, 0.914, 8.808], [1.623, 0.898, 5.657], [-1.587, 4.584, 1.268], [-1.588, 4.578, 3.232], [-0.002, 3.658, 3.774], [-0.003, 3.627, 0.667], [-1.586, 4.583, 6.257], [-1.587, 4.624, 8.163], [-0.004, 3.669, 8.797], [-0.002, 3.698, 5.67], [3.164, 1.83, 1.254], [3.133, 1.855, 3.153], [4.755, 0.924, 3.765], [4.756, 0.954, 0.694], [3.164, 1.832, 6.273], [3.133, 1.81, 8.169], [4.75, 0.916, 8.806], [4.724, 0.901, 5.717], [1.588, 4.575, 1.268], [1.589, 4.536, 3.221], [3.174, 3.655, 3.783], [3.175, 3.624, 0.657], [1.587, 4.573, 6.257], [1.585, 4.58, 8.151], [3.174, 3.662, 8.786], [3.175, 3.657, 5.689]]}}, "superlattice_before_relaxing": {"cell_A": [[6.344, 0.0, 0.0], [-3.172, 5.494, 0.0], [0.0, 0.0, 30.599]], "symbols": ["Al", "N", "Ga", "N", "Ga", "N", "Ga", "N", "Ga", "N", "Al", "N", "Ga", "N", "Ga", "N", "Ga", "N", "Ga", "N", "Ga", "N", "Ga", "N", "Ga", "N", "Ga", "N", "Ga", "N", "Ga", "N", "Al", "N", "Ga", "N", "Ga", "N", "Al", "N", "Ga", "N", "Ga", "N", "Ga", "N", "Ga", "N", "Al", "N", "Al", "N", "Ga", "N", "Al", "N", "Ga", "N", "Al", "N", "Al", "N", "Ga", "N", "Al", "N", "Ga", "N", "Al", "N", "Ga", "N", "Ga", "N", "Al", "N", "Al", "N", "Ga", "N", "Al", "N", "Al", "N", "Ga", "N", "Al", "N", "Al", "N", "Ga", "N", "Ga", "N", "Al", "N"], "positions_A": [[-0.0, 1.834, 1.293], [-0.0, 1.873, 3.192], [1.579, 0.919, 3.854], [1.548, 0.934, 0.675], [-0.0, 1.839, 6.434], [0.0, 1.834, 8.381], [1.582, 0.916, 9.032], [1.584, 0.916, 5.803], [-1.582, 4.578, 1.294], [-1.552, 4.559, 3.248], [-0.0, 3.657, 3.847], [0.0, 3.621, 0.669], [-1.577, 4.575, 6.433], [-1.581, 4.579, 8.387], [-0.0, 3.659, 9.034], [-0.0, 3.66, 5.745], [3.172, 1.83, 1.284], [3.172, 1.832, 3.228], [4.765, 0.919, 3.854], [4.796, 0.934, 0.675], [3.172, 1.829, 6.443], [3.172, 1.828, 8.396], [4.762, 0.916, 9.032], [4.76, 0.916, 5.803], [1.582, 4.578, 1.294], [1.552, 4.559, 3.248], [3.172, 3.665, 3.863], [3.172, 3.666, 0.653], [1.577, 4.575, 6.433], [1.581, 4.579, 8.387], [3.172, 3.665, 9.021], [3.172, 3.662, 5.812], [-0.0, 1.834, 11.609], [-0.0, 1.873, 13.508], [1.579, 0.919, 14.17], [1.548, 0.934, 10.991], [-1.582, 4.578, 11.61], [-1.552, 4.559, 13.564], [-0.0, 3.657, 14.163], [0.0, 3.621, 10.985], [3.172, 1.83, 11.6], [3.172, 1.832, 13.544], [4.765, 0.919, 14.17], [4.796, 0.934, 10.991], [1.582, 4.578, 11.61], [1.552, 4.559, 13.564], [3.172, 3.665, 14.179], [3.172, 3.666, 10.969], [0.008, 1.828, 16.726], [0.038, 1.85, 18.632], [1.589, 0.92, 19.24], [1.589, 0.952, 16.107], [0.009, 1.83, 21.751], [0.036, 1.81, 23.7], [1.591, 0.914, 24.282], [1.623, 0.898, 21.131], [-1.587, 4.584, 16.742], [-1.588, 4.578, 18.706], [-0.002, 3.658, 19.248], [-0.003, 3.627, 16.141], [-1.586, 4.583, 21.731], [-1.587, 4.624, 23.637], [-0.004, 3.669, 24.271], [-0.002, 3.698, 21.144], [3.164, 1.83, 16.729], [3.133, 1.855, 18.628], [4.755, 0.924, 19.239], [4.756, 0.954, 16.168], [3.164, 1.832, 21.747], [3.133, 1.81, 23.643], [4.75, 0.916, 24.281], [4.724, 0.901, 21.191], [1.588, 4.575, 16.742], [1.589, 4.536, 18.695], [3.174, 3.655, 19.258], [3.175, 3.624, 16.131], [1.587, 4.573, 21.731], [1.585, 4.58, 23.625], [3.174, 3.662, 24.261], [3.175, 3.657, 21.164], [0.008, 1.828, 26.809], [0.038, 1.85, 28.715], [1.589, 0.92, 29.323], [1.589, 0.952, 26.191], [-1.587, 4.584, 26.826], [-1.588, 4.578, 28.79], [-0.002, 3.658, 29.331], [-0.003, 3.627, 26.224], [3.164, 1.83, 26.812], [3.133, 1.855, 28.711], [4.755, 0.924, 29.322], [4.756, 0.954, 26.251], [1.588, 4.575, 26.826], [1.589, 4.536, 28.778], [3.174, 3.655, 29.341], [3.175, 3.624, 26.215]]}, "superlattice_after_relaxing": {"cell_A": [[6.344, 0.0, 0.0], [-3.172, 5.494, 0.0], [0.0, 0.0, 30.599]], "symbols": ["Al", "N", "Ga", "N", "Ga", "N", "Ga", "N", "Ga", "N", "Al", "N", "Ga", "N", "Ga", "N", "Ga", "N", "Ga", "N", "Ga", "N", "Ga", "N", "Ga", "N", "Ga", "N", "Ga", "N", "Ga", "N", "Al", "N", "Ga", "N", "Ga", "N", "Al", "N", "Ga", "N", "Ga", "N", "Ga", "N", "Ga", "N", "Al", "N", "Al", "N", "Ga", "N", "Al", "N", "Ga", "N", "Al", "N", "Al", "N", "Ga", "N", "Al", "N", "Ga", "N", "Al", "N", "Ga", "N", "Ga", "N", "Al", "N", "Al", "N", "Ga", "N", "Al", "N", "Al", "N", "Ga", "N", "Al", "N", "Al", "N", "Ga", "N", "Ga", "N", "Al", "N"], "positions_A": [[0.006, 1.837, 1.283], [0.004, 1.874, 3.187], [1.579, 0.917, 3.845], [1.547, 0.937, 0.641], [-0.0, 1.839, 6.426], [-0.0, 1.835, 8.382], [1.581, 0.917, 9.031], [1.584, 0.916, 5.801], [-1.582, 4.576, 1.271], [-1.551, 4.559, 3.236], [0.0, 3.657, 3.837], [-0.001, 3.616, 0.636], [-1.577, 4.575, 6.428], [-1.581, 4.579, 8.39], [0.001, 3.66, 9.035], [-0.001, 3.66, 5.741], [3.165, 1.832, 1.277], [3.17, 1.833, 3.224], [4.766, 0.918, 3.837], [4.795, 0.937, 0.697], [3.173, 1.829, 6.437], [3.172, 1.829, 8.399], [4.763, 0.916, 9.031], [4.76, 0.917, 5.796], [1.581, 4.569, 1.279], [1.552, 4.556, 3.24], [3.173, 3.666, 3.854], [3.172, 3.66, 0.626], [1.577, 4.576, 6.425], [1.581, 4.579, 8.388], [3.172, 3.666, 9.023], [3.173, 3.663, 5.81], [0.0, 1.834, 11.612], [-0.0, 1.872, 13.516], [1.579, 0.923, 14.184], [1.548, 0.935, 10.998], [-1.582, 4.58, 11.618], [-1.55, 4.562, 13.58], [-0.001, 3.653, 14.172], [0.001, 3.623, 10.996], [3.172, 1.829, 11.601], [3.173, 1.829, 13.551], [4.766, 0.924, 14.187], [4.797, 0.935, 10.998], [1.582, 4.58, 11.62], [1.551, 4.563, 13.584], [3.173, 3.662, 14.182], [3.172, 3.667, 10.981], [0.003, 1.836, 16.732], [0.036, 1.856, 18.632], [1.589, 0.919, 19.234], [1.584, 0.954, 16.147], [0.009, 1.83, 21.756], [0.036, 1.81, 23.702], [1.592, 0.915, 24.285], [1.622, 0.898, 21.126], [-1.58, 4.572, 16.732], [-1.585, 4.575, 18.696], [-0.002, 3.66, 19.254], [-0.002, 3.615, 16.071], [-1.587, 4.584, 21.735], [-1.588, 4.624, 23.638], [-0.004, 3.67, 24.276], [-0.002, 3.699, 21.146], [3.169, 1.831, 16.733], [3.136, 1.854, 18.626], [4.755, 0.921, 19.241], [4.76, 0.956, 16.157], [3.163, 1.832, 21.747], [3.132, 1.81, 23.641], [4.749, 0.917, 24.287], [4.724, 0.9, 21.19], [1.579, 4.569, 16.726], [1.584, 4.534, 18.681], [3.173, 3.656, 19.254], [3.174, 3.621, 16.13], [1.587, 4.573, 21.738], [1.586, 4.58, 23.628], [3.174, 3.661, 24.27], [3.174, 3.659, 21.158], [0.009, 1.828, 26.813], [0.04, 1.85, 28.71], [1.582, 0.922, 29.341], [1.591, 0.954, 26.191], [-1.585, 4.587, 26.835], [-1.584, 4.582, 28.798], [-0.001, 3.652, 29.342], [-0.003, 3.628, 26.226], [3.164, 1.827, 26.826], [3.134, 1.848, 28.726], [4.764, 0.924, 29.343], [4.755, 0.956, 26.254], [1.586, 4.577, 26.834], [1.585, 4.539, 28.784], [3.173, 3.657, 29.339], [3.175, 3.623, 26.224]]}, "run_times": ["r²SCAN+rVV10 relaxation of a strained layer in VASP, 2 runs (32 atoms): 728 to 1,131 s each on 16 vCPUs (AMD EPYC).", "r²SCAN and HSE06 levels of a strained layer in VASP, 2 runs (32 atoms): 1,235 to 2,079 s each on 16 vCPUs (AMD EPYC).", "r²SCAN levels of a strained layer, without and with spin–orbit coupling, in VASP, 2 runs (32 atoms): 726 to 924 s each on 16 vCPUs (AMD EPYC).", "r²SCAN relaxation of the superlattice in VASP, 2 runs (96 atoms): 1,729 to 1,911 s each on 60 vCPUs (Intel Xeon)."]}